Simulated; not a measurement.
{"material": "amorphous SiO₂/largely crystalline HfO₂ with an oxide layer of 75% Ti and 25% V", "family": "dipole layers between amorphous silica and largely crystalline hafnia", "design": {"dopant": "V", "codopant": "Ti", "share": 75}, "added_cations_1e14_per_cm2": {"Ti": 5.44, "V": 1.81}, "method": "Learned potentials made this structure. NEP89 quenched the two films, and PET-MAD relaxed them, and then, with every mass set to 25 u, melted the middle of the stack at 5000 K, held it at 3200 K for 4.5 ps, cooled it to 1400 K in 9 ps and then to 100 K, and relaxed it. r²SCAN at 500 eV (PAW, Γ point, dipole correction) then relaxed it for up to 12 steps, towards 0.12 eV/Å. Atoms tagged 0 stayed where the potentials put them, and those tagged 2 moved as one body. The undoped stacks' and crystalline oxides' values were calculated beforehand in the DFT code, with the same PAW files. A threshold shift is the vacuum step of a blank, which is the same stack with a layer of HfO₂, less this stack's.", "check_against_measurements": "This method missed its check: for six elements, differences between mean shifts were 0.32 V off, where 0.25 was allowed and predicting no change gives 0.44. That supports a large change's direction, and not its size. The other quantities are unchecked. Measured with Ti alone, in other stacks: about +0.25 V for 1 nm of its oxide (Maeng et al., Applied Physics Letters 96, 082905, 2010). No measured shift was compared for V.", "limits": "There is no silicon channel, gate metal or fixed charge, and the layer was put at the interface by hand. The potentials have no explicit long-range electrostatics. PET-MAD's energies favour large dipoles more than r²SCAN's do, so it probably exaggerates differences between layers. The slab's free faces can set its gap. The melt's height is fixed by an assumed volume for each oxide, which the added thickness mostly repeats.", "note": "This is one small glass. Its step scatters from glass to glass by 0.6 to 1.2 V, depending on the layer, so only the mean of many is a prediction. A state's shares are as the DFT code divides it among the atoms, and another division would give other shares.", "zero_of_the_shifts": "The blank only adds HfO₂ to HfO₂, which should shift nothing, yet its vacuum step lies 0.26 ± 0.05 V from that of the stack with no layer, for an unknown cause. So the zero of these shifts is unsure by about that much, and those from the blank were mostly more negative than the measured ones. This layer's mean shift is negative from the blank and positive from the stack with no layer, so the calculation doesn't show which way it moves a threshold.", "threshold_shift_of_all_cells_V": {"mean": -0.18, "standard_error": 0.066, "cells": 126, "mean_from_the_stack_with_no_layer": 0.095}, "r2SCAN": {"vacuum_step_hafnia_less_silica_eV": -1.843, "slab_gap_eV": 2.449, "highest_filled_state_shares": {"Si": 0.0, "O": 0.95, "Hf": 0.05, "Ti": 0.0, "V": 0.0}, "lowest_empty_state_shares": {"Si": 0.0, "O": 0.29, "Hf": 0.02, "Ti": 0.07, "V": 0.63}, "threshold_shift_V": -0.462, "largest_force_left_eV_per_angstrom": 0.11, "dopants": {"Ti": {"effective_coordination_number": 4.44, "oxygen_bond_angstrom": 1.879, "share_of_its_oxygens_on_Si": 0.32, "share_of_its_oxygens_on_Hf": 0.6}, "V": {"effective_coordination_number": 3.95, "oxygen_bond_angstrom": 1.709, "share_of_its_oxygens_on_Si": 0.25, "share_of_its_oxygens_on_Hf": 0.38}}, "Si_O_Si_bridges": 41, "oxygens_on_one_Si": 15, "O_O_bonds": 0}, "structure_from_the_learned_potentials": {"cell_angstrom": [10.5, 10.5, 29.0], "elements": "Si O Si Si Si O O Si O O Si O O O O O Si O Si O O O O Si O Si Si O O O O Si O O O Si Si Si O O O Si Si Si Si O Si O O O O O O Si O O Si O O O O O O O O O Si O O Si O O Hf Hf O O O O Hf O Hf O O O O O O O Hf O O O O Hf Hf O O O Hf Hf O O Hf Hf O O O Hf O O O O O O O Hf Hf O Hf O O O O O O O O Hf O Hf O Hf Hf O O Hf O Hf O Hf O Hf Hf O O Ti O O O Ti O Ti O O O O O O O Ti V O Ti Ti O V O O O", "tags": "0001010000011000011101010110001101000011101101101010110000110100111010112122212111221112112122221221222122112211222122111122111212112112212211111111111111111111111111111", "positions_angstrom": [[4.517, 4.554, 6.089], [3.075, 4.313, 6.782], [4.161, 9.939, 6.106], [5.498, 7.626, 10.33], [8.043, 7.101, 6.172], [4.3, 0.556, 10.126], [4.951, 3.144, 5.432], [3.866, 0.668, 8.587], [1.1, 3.578, 8.449], [8.564, 9.489, 8.537], [5.426, 1.963, 6.449], [9.575, 3.411, 10.366], [10.042, 3.983, 12.964], [9.339, 2.092, 8.177], [1.422, 2.11, 6.342], [8.844, 5.83, 5.575], [1.598, 0.598, 6.922], [1.631, 7.88, 18.005], [3.822, 0.199, 11.629], [10.49, 9.727, 13.957], [9.036, 8.365, 6.234], [3.491, 5.337, 14.001], [6.899, 2.22, 7.015], [7.416, 5.91, 12.985], [2.257, 0.732, 8.401], [4.407, 6.389, 13.076], [8.337, 8.78, 9.946], [7.51, 6.721, 7.669], [4.508, 1.939, 7.803], [8.569, 0.456, 6.28], [1.432, 7.77, 10.289], [0.082, 7.117, 10.861], [5.689, 4.797, 7.196], [0.06, 5.382, 19.829], [2.621, 10.382, 5.887], [6.006, 6.187, 7.968], [9.541, 4.578, 6.291], [8.461, 1.982, 6.796], [3.16, 6.702, 12.008], [5.783, 6.195, 9.577], [9.304, 7.476, 9.936], [9.264, 9.726, 7.07], [3.502, 3.846, 14.539], [2.606, 1.508, 18.672], [1.624, 3.633, 6.896], [2.96, 1.466, 12.125], [1.907, 1.646, 13.315], [5.227, 0.574, 5.634], [5.84, 5.501, 12.93], [0.638, 4.596, 6.031], [8.99, 8.272, 15.288], [5.017, 7.252, 7.247], [10.274, 7.578, 12.394], [2.866, 7.953, 11.004], [9.304, 4.631, 7.924], [4.519, 5.859, 5.098], [5.155, 7.275, 5.621], [0.322, 10.137, 7.115], [4.688, 7.498, 14.262], [2.841, 9.402, 11.748], [6.736, 7.377, 5.237], [6.948, 3.748, 15.996], [4.384, 8.617, 5.199], [4.37, 9.854, 7.746], [0.27, 5.526, 10.906], [8.197, 5.332, 11.679], [9.629, 4.564, 11.516], [8.979, 3.137, 5.774], [8.242, 5.461, 14.289], [10.008, 3.449, 8.809], [7.626, 2.65, 13.338], [4.88, 3.16, 13.995], [3.67, 2.906, 22.382], [1.973, 6.655, 19.748], [8.913, 1.495, 21.897], [3.672, 1.533, 23.856], [1.922, 4.024, 22.08], [6.075, 2.13, 17.964], [0.171, 2.909, 22.377], [7.135, 5.382, 19.752], [5.268, 0.511, 16.83], [3.638, 7.765, 20.214], [5.418, 1.495, 21.896], [3.668, 6.793, 23.827], [0.386, 1.492, 12.806], [9.231, 0.006, 18.751], [1.9, 2.966, 18.312], [1.925, 9.28, 22.068], [5.3, 6.468, 19.692], [0.3, 9.985, 16.543], [7.17, 4.354, 23.901], [3.511, 5.304, 19.665], [3.667, 4.351, 23.902], [0.173, 8.164, 22.348], [5.418, 5.502, 23.466], [8.918, 4.021, 22.085], [5.684, 7.722, 18.142], [3.676, 9.59, 23.886], [8.923, 0.239, 23.474], [8.728, 6.433, 15.934], [5.418, 4.021, 22.09], [0.172, 4.354, 23.895], [7.173, 8.16, 22.352], [5.627, 1.343, 19.805], [0.169, 6.793, 23.82], [5.416, 6.748, 21.874], [7.169, 2.786, 20.151], [8.778, 10.26, 15.642], [5.427, 9.278, 22.071], [1.922, 6.753, 21.87], [1.546, 0.344, 19.068], [5.362, 7.708, 11.953], [7.167, 1.536, 23.858], [0.174, 9.591, 23.886], [0.172, 1.535, 23.847], [7.146, 3.97, 18.152], [3.674, 8.161, 22.35], [7.167, 6.794, 23.829], [8.811, 6.531, 19.628], [5.365, 10.192, 18.687], [0.083, 2.728, 20.246], [4.01, 8.056, 9.851], [8.914, 6.75, 21.871], [7.177, 9.59, 23.891], [8.938, 8.007, 18.222], [5.306, 4.868, 18.118], [7.338, 10.198, 16.955], [1.922, 5.502, 23.459], [9.132, 2.971, 18.267], [7.167, 2.907, 22.383], [7.291, 0.211, 20.207], [7.286, 9.274, 18.783], [8.92, 5.501, 23.461], [3.418, 1.026, 17.343], [7.196, 7.863, 20.257], [5.425, 0.239, 23.475], [1.926, 1.497, 21.895], [5.936, 9.014, 13.603], [8.922, 9.278, 22.069], [1.926, 0.239, 23.472], [5.086, 10.435, 12.596], [0.339, 9.353, 18.628], [8.864, 1.616, 19.826], [5.231, 9.305, 15.673], [2.185, 3.068, 14.011], [3.466, 4.625, 17.73], [0.249, 8.037, 20.205], [0.275, 6.152, 15.822], [6.671, 6.767, 15.952], [1.746, 6.768, 16.521], [1.658, 5.356, 17.93], [9.045, 8.759, 12.987], [9.412, 1.674, 15.213], [3.627, 6.31, 16.703], [3.523, 3.715, 16.159], [2.25, 0.515, 14.498], [6.223, 1.314, 15.215], [7.737, 10.016, 13.914], [8.653, 5.417, 17.743], [5.162, 7.476, 16.304], [6.474, 2.858, 14.633], [3.685, 1.932, 19.851], [9.47, 2.384, 13.58], [0.25, 3.841, 18.789], [7.538, 7.586, 13.04], [1.238, 9.723, 15.078], [2.062, 8.281, 15.277], [8.724, 9.538, 11.351], [6.734, 8.579, 9.969]]}, "structure_after_r2SCAN": {"cell_angstrom": [10.5, 10.5, 29.0], "elements": "Si O Si Si Si O O Si O O Si O O O O O Si O Si O O O O Si O Si Si O O O O Si O O O Si Si Si O O O Si Si Si Si O Si O O O O O O Si O O Si O O O O O O O O O Si O O Si O O Hf Hf O O O O Hf O Hf O O O O O O O Hf O O O O Hf Hf O O O Hf Hf O O Hf Hf O O O Hf O O O O O O O Hf Hf O Hf O O O O O O O O Hf O Hf O Hf Hf O O Hf O Hf O Hf O Hf Hf O O Ti O O O Ti O Ti O O O O O O O Ti V O Ti Ti O V O O O", "tags": "0001010000011000011101010110001101000011101101101010110000110100111010112122212111221112112122221221222122112211222122111122111212112112212211111111111111111111111111111", "positions_angstrom": [[4.517, 4.554, 6.089], [3.075, 4.313, 6.782], [4.161, 9.939, 6.106], [5.477, 7.621, 10.316], [8.043, 7.101, 6.172], [4.3, 0.546, 10.125], [4.951, 3.144, 5.432], [3.866, 0.668, 8.587], [1.1, 3.578, 8.449], [8.564, 9.489, 8.537], [5.426, 1.963, 6.449], [9.576, 3.416, 10.368], [10.019, 3.965, 12.975], [9.339, 2.092, 8.177], [1.422, 2.11, 6.342], [8.844, 5.83, 5.575], [1.598, 0.598, 6.922], [1.573, 7.868, 17.99], [3.813, 0.199, 11.623], [10.442, 9.73, 13.958], [9.036, 8.365, 6.234], [3.473, 5.32, 13.974], [6.899, 2.22, 7.015], [7.399, 5.918, 12.983], [2.257, 0.732, 8.401], [4.381, 6.388, 13.055], [8.313, 8.774, 9.932], [7.51, 6.721, 7.669], [4.508, 1.939, 7.803], [8.569, 0.456, 6.28], [1.399, 7.788, 10.296], [0.059, 7.122, 10.874], [5.689, 4.797, 7.196], [0.003, 5.364, 19.803], [2.621, 10.382, 5.887], [6.006, 6.187, 7.968], [9.541, 4.578, 6.291], [8.461, 1.982, 6.796], [3.132, 6.7, 11.995], [5.769, 6.191, 9.576], [9.276, 7.465, 9.95], [9.264, 9.726, 7.07], [3.471, 3.834, 14.526], [2.558, 1.49, 18.656], [1.624, 3.633, 6.896], [2.941, 1.458, 12.121], [1.878, 1.633, 13.301], [5.227, 0.574, 5.634], [5.824, 5.512, 12.934], [0.638, 4.596, 6.031], [8.95, 8.286, 15.307], [5.017, 7.252, 7.247], [10.255, 7.59, 12.408], [2.846, 7.952, 10.989], [9.304, 4.631, 7.924], [4.519, 5.859, 5.098], [5.155, 7.275, 5.621], [0.322, 10.137, 7.115], [4.625, 7.506, 14.242], [2.84, 9.397, 11.736], [6.736, 7.377, 5.237], [6.902, 3.751, 15.998], [4.384, 8.617, 5.199], [4.37, 9.854, 7.746], [0.259, 5.535, 10.941], [8.188, 5.331, 11.686], [9.618, 4.558, 11.525], [8.979, 3.137, 5.774], [8.203, 5.457, 14.298], [10.008, 3.449, 8.809], [7.586, 2.658, 13.323], [4.844, 3.125, 13.998], [3.615, 2.867, 22.379], [1.921, 6.653, 19.74], [8.858, 1.456, 21.894], [3.617, 1.494, 23.854], [1.868, 3.985, 22.077], [6.038, 2.102, 17.966], [0.116, 2.87, 22.375], [7.078, 5.35, 19.779], [5.231, 0.506, 16.823], [3.586, 7.743, 20.2], [5.364, 1.456, 21.893], [3.613, 6.754, 23.825], [0.365, 1.469, 12.78], [9.184, -0.01, 18.764], [1.848, 2.946, 18.298], [1.87, 9.241, 22.065], [5.25, 6.45, 19.683], [0.254, 10.0, 16.536], [7.116, 4.315, 23.898], [3.456, 5.291, 19.654], [3.612, 4.312, 23.9], [0.119, 8.125, 22.346], [5.364, 5.463, 23.463], [8.864, 3.982, 22.083], [5.643, 7.693, 18.125], [3.622, 9.551, 23.884], [8.869, 0.2, 23.471], [8.678, 6.445, 15.932], [5.364, 3.982, 22.088], [0.118, 4.315, 23.892], [7.118, 8.121, 22.35], [5.568, 1.31, 19.805], [0.115, 6.754, 23.817], [5.361, 6.71, 21.871], [7.107, 2.759, 20.157], [8.72, 10.264, 15.638], [5.373, 9.239, 22.068], [1.868, 6.714, 21.867], [1.507, 0.318, 19.051], [5.339, 7.71, 11.941], [7.113, 1.497, 23.855], [0.12, 9.552, 23.884], [0.118, 1.496, 23.845], [7.083, 3.954, 18.164], [3.62, 8.122, 22.347], [7.113, 6.755, 23.826], [8.744, 6.508, 19.619], [5.304, 10.174, 18.674], [0.033, 2.688, 20.247], [3.985, 8.039, 9.836], [8.86, 6.711, 21.868], [7.122, 9.552, 23.889], [8.892, 7.992, 18.223], [5.259, 4.866, 18.118], [7.294, 10.176, 16.958], [1.867, 5.463, 23.456], [9.076, 2.973, 18.29], [7.113, 2.868, 22.38], [7.234, 0.191, 20.198], [7.227, 9.254, 18.776], [8.865, 5.462, 23.458], [3.375, 1.025, 17.324], [7.133, 7.836, 20.247], [5.371, 0.2, 23.472], [1.872, 1.458, 21.892], [5.897, 9.004, 13.602], [8.868, 9.24, 22.066], [1.871, 0.2, 23.47], [5.068, 10.44, 12.608], [0.287, 9.338, 18.615], [8.802, 1.598, 19.828], [5.186, 9.311, 15.658], [2.152, 3.05, 14.013], [3.424, 4.624, 17.724], [0.209, 8.023, 20.197], [0.206, 6.142, 15.834], [6.628, 6.82, 15.899], [1.688, 6.745, 16.515], [1.622, 5.354, 17.922], [9.016, 8.778, 12.963], [9.394, 1.673, 15.196], [3.581, 6.321, 16.716], [3.483, 3.733, 16.148], [2.208, 0.498, 14.488], [6.238, 1.317, 15.236], [7.71, 10.016, 13.908], [8.538, 5.432, 17.732], [5.106, 7.483, 16.285], [6.45, 2.859, 14.626], [3.629, 1.913, 19.837], [9.43, 2.351, 13.555], [0.207, 3.808, 18.802], [7.519, 7.591, 13.034], [1.192, 9.714, 15.079], [2.008, 8.268, 15.279], [8.693, 9.546, 11.335], [6.711, 8.576, 9.952]]}, "run_times": ["melt and quench of 2 cells with the learned potential PET-MAD, 64 runs (169 atoms): 1,965 to 6,290 s each on 4 vCPUs (AMD EPYC, Intel Xeon).", "r²SCAN relaxation, 128 runs (169 atoms): 113 to 1,026 s each on 16 vCPUs (AMD EPYC, Intel Xeon).", "HSE06 single point, 4 runs (169 atoms): 698 to 1,092 s each on 16 vCPUs (AMD EPYC, Intel Xeon)."]}